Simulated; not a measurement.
{"formula": "Na3(HSO4)(SO4)", "space_group": "P2_1/c", "property": "elastic stiffness", "method": {"name": "r²SCAN, from the stresses under strains of about 1% with the atoms relaxed, at 0 K", "program": "dft", "known_error": "In our tests of r²SCAN on semiconductors and insulators without moments, the bulk modulus was typically 6% from the measured one (167 crystals), and the shear modulus 4%, mostly too high (57)."}, "notes": ["The constants are the independent ones, in Voigt's notation, with x along a and y in the plane of a and b.", "The first three moduli are a polycrystal's, as Hill's means of Reuss's and Voigt's bounds, and they give the sound speeds and the Debye temperature. The hydrostatic bulk modulus is a single crystal's, in the limit of zero pressure. The minimum conductivity is Cahill's estimate of what vibrations alone would carry in the same solid fully disordered, at high temperature, and isn't the crystal's.", "An elastically stable crystal can still have unstable vibrations.", "The remaining notes are on the crystal's structure and ground state.", "The gap in r²SCAN is typically 20 to 30% too narrow, by our tests."], "structure": {"cell": {"a": 8.673, "b": 9.616, "c": 9.081, "beta": 108.7}, "sites": [["Na", "2a", 0, 0, 0], ["Na", "2d", 0.5, 0, 0.5], ["Na", "4e", 0.1129, 0.1556, 0.3715], ["Na", "4e", 0.2354, 0.0029, 0.7734], ["H", "4e", 0.3993, 0.7326, 0.3817], ["S", "4e", 0.1351, 0.679, 0.9043], ["S", "4e", 0.3593, 0.1922, 0.1424], ["O", "4e", 0.0361, 0.5923, 0.7734], ["O", "4e", 0.09, 0.673, 0.3733], ["O", "4e", 0.1125, 0.6326, 0.05], ["O", "4e", 0.2441, 0.1254, 0.006], ["O", "4e", 0.3108, 0.6626, 0.9187], ["O", "4e", 0.3402, 0.1426, 0.2869], ["O", "4e", 0.3474, 0.1555, 0.6268], ["O", "4e", 0.4668, 0.6496, 0.3534]], "relaxed_in": "r²SCAN", "starting_structure": "a measured one from the Crystallography Open Database"}, "values": {"bulk_modulus_GPa": 39.4, "shear_modulus_GPa": 19.9, "young_modulus_GPa": 51.1, "poisson_ratio": 0.28, "elastically_stable": true, "elastic_constants_GPa": {"C11": 87.3, "C12": 30.5, "C13": 25.0, "C22": 69.5, "C23": 22.8, "C33": 52.1, "C44": 20.0, "C55": 16.2, "C66": 21.8, "C15": -2.0, "C25": -0.9, "C35": 2.3, "C46": 0.6}, "density_g_per_cm3": 2.43, "hydrostatic_bulk_modulus_GPa": 38.2, "bulk_modulus_bounds_GPa": [38.2, 40.6], "shear_modulus_bounds_GPa": [19.5, 20.3], "universal_anisotropy_index": 0.27, "bulk_over_shear_modulus": 1.98, "young_moduli_along_x_y_z_GPa": [68.5, 54.4, 41.1], "linear_compressibilities_along_x_y_z_per_TPa": [4.84, 7.83, 13.5], "longitudinal_sound_speed_km_per_s": 5.21, "transverse_sound_speed_km_per_s": 2.86, "mean_sound_speed_km_per_s": 3.19, "debye_temperature_K": 406, "minimum_lattice_thermal_conductivity_W_per_m_K": 1.1}, "ground_state": {"method": "r²SCAN", "program": "dft", "energy_above_hull_meV_per_atom": 0, "magnetic_order": "none"}, "run_times": {"this_property": ["r²SCAN relaxation in a fixed cell for the elastic constants, 9 runs (56 atoms, 36 k-points): from 33 s (1 step) to 2.5 min (8 steps) on 16 vCPUs (Intel Xeon), summing to 15 min."]}}